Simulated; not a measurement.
{"formula": "La2Ag7Al3", "space_group": "P2/m", "property": "optical response and colour of a metal", "method": {"name": "r²SCAN", "program": "dft", "known_error": "In our tests on 21 metals, its reflectance near 633 nm missed the measured one by 4 percentage points in the median, but by 19 to 28 in copper, TiN and AuAl₂, and in an earlier test by 38 in VN."}, "notes": ["The spectrum is that of independent particles, without local fields or spin–orbit coupling. The free electrons' damping isn't calculated, but taken as 0.1 eV. The transitions between bands are smeared by 0.1 eV, and their lifetimes, which would smooth peaks and dips, are left out.", "A reflectance is a flat surface's at normal incidence, and the colour is that of its mirror reflection in daylight. They and ε are means over polarisations. The film is free-standing and has that mean ε, and the sunlight is AM1.5G. The sphere is far smaller than the wavelength, and a value for a range is a mean over photon energy. The dip is the lowest clear local minimum from 390 to 750 nm, and its place is only rough.", "r²SCAN puts the filled d bands of Ag too high, so any transitions from them begin too low, in a true metal by some tenths of an eV. r²SCAN misplaces the f levels of La, so the transitions from or to them are unreliable.", "The lowest plasmon is taken as the first energy at which ε₁ rises through zero with an ε₂ under 2, or under 5 if that zero is sharp. The strongest peak of energy loss can lie far higher. Over 8 eV ε₁ often grazes zero, so the plasmon can be many eV wide, and another zero could have counted. Its energy hasn't been tested against measurement."], "values": {"unscreened_plasma_energy_of_free_electrons_eV": 4.23, "least_unscreened_plasma_energy_over_polarisations_eV": 3.75, "polarisation_of_plasmon_and_onset": "in the direction in which the crystal conducts best", "lowest_plasmon_eV": 10.82, "interband_onset_eV": null, "reflectance_percent": {"450 nm": 46, "550 nm": 56, "633 nm": 59, "650 nm": 60}, "permittivity_at_633_nm": {"ε1": -6.1, "ε2": 14}, "dip_in_reflectance": {"wavelength_nm": 390, "reflectance_percent": 38}, "interband_ε2": {"0.5 eV": 90, "0.75 eV": 49, "1 eV": 30, "1.25 eV": 24, "1.5 eV": 16, "2 eV": 13, "3 eV": 7.6, "5 eV": 6.6}, "plasmonic_quality_−ε1/ε2_at_633_nm": 0.44, "colour_CIELAB": {"L*": 80, "a*": -1, "b*": 11, "C*": 11}, "sunlight_absorbed_by_an_opaque_piece_percent": 37, "daylight_through_a_10_nm_film_percent": 35, "width_of_hyperbolic_range_eV": 0.0, "absorption_of_a_small_sphere_in_water_um2_per_um3": {"400 to 700 nm": 26, "700 to 1350 nm": 5.7}, "mean_interband_ε2_from_800_to_2500_nm": 37}, "structure": {"cell": {"a": 5.678, "b": 4.553, "c": 9.474, "beta": 90.66}, "sites": [["La", "2m", 0.243, 0, 0.7482], ["Ag", "1b", 0, 0.5, 0], ["Ag", "1e", 0.5, 0.5, 0], ["Ag", "1f", 0, 0.5, 0.5], ["Ag", "2m", 0.2535, 0, 0.0943], ["Ag", "2m", 0.2693, 0, 0.4113], ["Al", "1h", 0.5, 0.5, 0.5], ["Al", "2n", 0.2479, 0.5, 0.2489]], "relaxed_in": "r²SCAN", "starting_structure": "a guess, made by putting other elements into another crystal's structure, and relaxing or resizing it with learned potentials"}, "ground_state": {"method": "r²SCAN", "program": "dft", "energy_above_hull_meV_per_atom": 4, "magnetic_order": "none"}, "notes_on_the_results": {"notes": ["The free electrons' plasma energy is 4.23 eV (4.5 nearly perpendicular to the ab plane, 4.4 along b and 3.8 at 5° from a). The plasmon is given for light polarised in the direction in which the crystal conducts best. That polarisation's ε₁ first rises through zero at 3.16 eV, but with an ε₂ of 6.9 that is too damped to count as a plasmon. The lowest zero that is sharp, or has little loss, is the plasmon at 10.82 eV.", "Up to 8 eV, the mean ε₂ of the transitions between bands has a local peak of 9.6 at 3.9 eV. For light polarised in the direction in which the crystal conducts best, the ε₂ of the transitions between bands is already over 1 at 0.3 eV, the lowest energy that is looked at, so no onset is given. A clear window, in which it stays under 1 just above the plasmon, is looked for only where the plasmon lies under 5 eV.", "At 633 nm, depending on the polarisation, the reflectance runs from 55 to 62%, a contrast of 7 points.", "The absorption of a small sphere of it in water has no strong, clear peak between 0.5 and 5 eV, but rises to 80 μm² per μm³ by 5 eV. The sphere's plasmon needs ε₁ near −3.5 and a small ε₂.", "From 2.96 eV to 4.17 eV, ε₁ is negative for one polarisation and positive for another. But to count as hyperbolic it has to be larger in size than ε₂ in both, and no such range is 0.05 eV wide. Within that stretch it comes nearest at 3.59 eV, where ε is −1.5 + 11i at 10° from a and 1.3 + 9.4i along b."]}, "run_times": {"this_property": ["r²SCAN single point with independent-particle optics (12 atoms, 252 k-points, 126-point k-mesh for the optics, 179 bands, k·p interpolation between the k-points): 56 s on 16 vCPUs (AMD EPYC)."]}}